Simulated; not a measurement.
{"formula": "Rb2Si2S5", "space_group": "C2/c", "property": "orbital make-up of the electronic states", "method": {"name": "r²SCAN+rVV10, with Löwdin's projections of the states", "program": "our DFT code", "known_error": "In our tests on 61 crystals, our DFT code and VASP agreed within 0.05 eV on a centre and 1 point on a share nine times in ten, but another choice of orbitals often changes a share by 10 to 60% of itself, and typically moves a centre by 0.1 eV, or by 0.3 for an early metal's d and 0.7 for a metal's p."}, "notes": ["Our DFT code projects the states on free atoms' orbitals, made orthogonal by Löwdin's method, and our own script averages over energy, so counts and shares are approximate.", "A shell's centre is the mean energy of the middle 80% of its filled states, over all its element's atoms, and its marks are the means around their 10% and 90% points. Its count includes its share of the bonds, so a formally empty shell has one too.", "Energies are from the valence-band top, and states are counted down to −17 eV. A shell may have gaps between its marks, so its centre is a mean and needn't be a level. Weight in a distant band can pull a mark far out, and the centre too.", "The shares of the highest filled and the lowest empty state are means over any states that are degenerate with them. Those within 0.3 eV can differ, since a flatter band nearby can outweigh that state.", "These states are calculated without spin–orbit coupling, which would split Rb 4p.", "The remaining notes are on the crystal's structure and ground state.", "The gap in r²SCAN+rVV10 is typically 20 to 30% too narrow, by our tests."], "caution": "Some of these results are doubtful; see the notes after them.", "structure": {"cell": {"a": 15.058, "b": 15.126, "c": 9.01, "beta": 106.72}, "sites": [["Rb", "8f", 0.1345, 0.071, 0.1381], ["Rb", "8f", 0.1547, 0.3635, 0.3743], ["Si", "8f", 0.0646, 0.2054, 0.6181], ["Si", "8f", 0.1057, 0.3718, 0.9005], ["S", "4e", 0, 0.5464, 0.25], ["S", "4e", 0, 0.8797, 0.25], ["S", "8f", 0.0423, 0.2856, 0.0324], ["S", "8f", 0.117, 0.1298, 0.4764], ["S", "8f", 0.1699, 0.2876, 0.7649], ["S", "8f", 0.2046, 0.4454, 0.0505]], "relaxed_in": "r²SCAN+rVV10", "starting_structure": "a calculated one from the Materials Cloud three-dimensional crystals database, as copied in the data set Massive Atomic Diversity"}, "values": {"filled_shells": {"Rb 4p": {"electrons_per_atom": 6.0, "centre_eV": -9.77, "lower_mark_eV": -9.9, "upper_mark_eV": -9.6}, "Si 3p": {"electrons_per_atom": 2.2, "centre_eV": null, "lower_mark_eV": null, "upper_mark_eV": -2.2}, "S 3p": {"electrons_per_atom": 4.8, "centre_eV": -1.98, "lower_mark_eV": -5.5, "upper_mark_eV": -0.4}}, "shares_within_0.3_eV_of_the_valence_band_top_percent": {"S 3p": 95, "Si 3p": 1, "the rest": 4}, "shares_within_0.3_eV_of_the_conduction_band_bottom_percent": {"Si 3p": 29, "S 3p": 27, "the rest": 44}, "shares_of_the_highest_filled_state_percent": {"S 3p": 97, "the rest": 3}, "shares_of_the_lowest_empty_state_percent": {"Si 3p": 31, "S 3p": 24, "the rest": 45}}, "ground_state": {"method": "r²SCAN+rVV10", "program": "our DFT code", "energy_above_hull_meV_per_atom": 0, "magnetic_order": "none"}, "notes_on_the_results": {"notes": ["Part of Si 3p lies far down, among the s bands, which pull its lower mark down to −13.0 eV, and can pull its centre too, which comes out at −6.47 eV, so neither is given as a value.", "The highest energy at which Rb 4p holds most of the states is −9.62 eV, and the next band begins 2.50 eV above that.", "The rest of the states lies in shells that aren't named, such as most elements' outer s, or in no orbital, as between the atoms. At the conduction-band bottom it is so large that the named shells are a poor description. Most metals' empty p shells aren't projected on, so their neighbours' counts and shares take in part of that weight."]}, "run_times": {"this_property": ["Our DFT code, r²SCAN+rVV10 single point with density of states (36 atoms, 3×3×3 k-mesh, 252-point k-mesh for the density of states): 2.6 min on 16 vCPUs (AMD EPYC)."]}}